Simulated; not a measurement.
{"formula": "Ti4Cr2Si5", "space_group": "Ibam", "property": "electric field gradients and quadrupole couplings", "method": {"name": "r²SCAN", "program": "dft", "known_error": "In our tests on 74 crystals, none a known magnet or with a U, 83 quadrupole couplings lay typically 10% from the measured ones, but small ones can be far off, and in four salts with nearly degenerate d orbitals Fe's Mössbauer splittings were mostly 1.6 to 3 times too large."}, "notes": ["The gradients are for atoms at rest. Vzz is the tensor's principal value of largest size. A coupling is the size of eQVzz/h, for the isotope's tabulated quadrupole moment Q (Stone, IAEA, INDC(NDS)-0833, 2021). A site's number counts its element's sites in the structure's order.", "The gradients are those of the magnetic state, whose order, uneven filling of the orbitals or slight distortion can give a site a gradient or an asymmetry that the structure's symmetry forbids. Where it makes a site's atoms differ, the largest is given. An NQR line leaves out the hyperfine field of that order, which would split it.", "The remaining notes are on the crystal's structure and ground state.", "r²SCAN puts the magnetic metals Cr, Fe and Co too low in energy beside many of their compounds, so one that has been made can seem unstable, most of all where that element is among its competing phases.", "r²SCAN can give a metal moments that are too large, or that the real one lacks, and can choose the wrong order."], "caution": "Some of these results are doubtful; see the notes after them.", "values": {"sites": {"Ti1": {"Vzz_1e21_V_per_m2": -2.22, "asymmetry": 0.09, "Vzz_axis": "along c", "isotope": "49Ti", "quadrupole_coupling_size_MHz": 13.3, "highest_NQR_line_MHz": 2.84}, "Ti2": {"Vzz_1e21_V_per_m2": -2.51, "asymmetry": 0.25, "Vzz_axis": "at 29° to its shortest bond (to Si)", "isotope": "49Ti", "quadrupole_coupling_size_MHz": 15.0, "highest_NQR_line_MHz": 3.19}, "Cr": {"Vzz_1e21_V_per_m2": 3.49, "asymmetry": 0.6, "isotope": "53Cr", "quadrupole_coupling_size_MHz": 12.7, "highest_NQR_line_MHz": 6.7}, "Si1": {"Vzz_1e21_V_per_m2": -3.66, "asymmetry": 0.86}, "Si2": {"Vzz_1e21_V_per_m2": -3.94, "asymmetry": 0.41}, "Si3": {"Vzz_1e21_V_per_m2": 3.24, "asymmetry": 0.99}}}, "structure": {"cell": {"a": 7.718, "b": 16.117, "c": 4.884}, "sites": [["Ti", "8j", 0.1112, 0.1416, 0], ["Ti", "8j", 0.2446, 0.4359, 0], ["Cr", "8g", 0, 0.3093, 0.25], ["Si", "4a", 0, 0, 0.25], ["Si", "8j", 0.0849, 0.5669, 0], ["Si", "8j", 0.2038, 0.7835, 0]], "relaxed_in": "r²SCAN", "starting_structure": "a calculated one from the Alexandria database"}, "ground_state": {"method": "r²SCAN", "program": "dft", "energy_above_hull_meV_per_atom": 18, "magnetic_order": "antiferromagnetic"}, "notes_on_the_results": {"notes": ["At Cr, Si1, Si2 and Si3, a coarser mesh of k-points may change the gradient by up to a quarter, or by 0.04 × 10²¹ V/m² where it is small.", "Where the asymmetry is near 1, Vzz's sign and axis say little."]}, "run_times": {"this_property": ["r²SCAN single point with electric field gradients, 2 runs (44 atoms, spin-polarised): 67 s (100 k-points) and 72 s (160 k-points) on 16 vCPUs (AMD EPYC)."]}}